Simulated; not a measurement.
{"step": "MoI3* → MoI2* + I*", "face": "Mo₃Si(110)", "about": "Part of a network of reactions for the thermal atomic layer deposition of Mo3Si on itself. The slab was cut from the crystal at rev-vdW-DF2's lattice (a = 4.891 Å), and is 6.7 Å thick, with its lowest 44% of atoms held and Si outermost. In rev-vdW-DF2 it had the lowest surface energy of 15 endings of 5 low-index faces that aren't polar, each in its smallest cell, at chemical potentials midway between those of the film's equilibria with its two neighbouring solids. In rev-vdW-DF2's tests of this slab with Cl, CO and an adatom, a finer k-mesh than the energies' moved an energy of adsorption by up to 0.008 eV (0.5%), a wider cell (where the site was the same) by 0.005 eV (0.3%), and more held layers by 0.05 eV (3.1%), where the percentages are of those energies' mean size.", "method": "Plane-wave PAW DFT in our DFT code. rev-vdW-DF2 made the structures and vibrations, from starts that learned potentials proposed, and r²SCAN+rVV10, optB88-vdW and RPBE are single points on those structures. optB88-vdW is close kin to rev-vdW-DF2, so their agreement shows little, and RPBE has no dispersion, so it binds large fragments too weakly. A star marks what is adsorbed. Each fragment is alone in its cell on a clean face, where a film that grows is crowded and rough. Energies are electronic, with no zero-point energy unless they say so. The slab is Mo48Si24, with its lowest 32 atoms held, in a cell of 1.35 nm² by 22.5 Å, with a dipole correction. Its k-mesh is 2×2 shifted for structures and 3×3 shifted for energies, which are extrapolated from a Gaussian smearing of 0.2 eV. Each energy had a search for lower electronic states. rev-vdW-DF2's also tested for a magnet, and the other methods have spin only where it found one. Wavenumbers are with the slab held still, so by the reduced mass the stretch of a bond to one of its atoms is too low, by up to about half where that atom is much the lighter. Reactants and products are each at their lowest found, and apart, from runs that aren't among those timed here. Atoms count as bonded within 1.22 times the sum of their covalent radii plus 0.1 Å, and hollows of different stacking aren't told apart.", "search": "The learned potential PET-MAD began 18 scans and 40 guesses with the bonds half made, and refined the lowest, which it also tried at 24 other places. Another learned potential climbed from 32 copies of the lowest tops. DFT tried 2 of the lowest paths, and a lower one may exist. Moves between sites and conformers are taken to be faster than the step. One calculator jumped between all these structures, which is the likely cause of any warning on its trajectory's energy.", "known_errors": ["Against 15 barriers of small molecules on Ru, Rh, Ir and NiAl, derived from measurements (three are those of functionals that match molecular beams, one of them RPBE), the mean absolute error was 0.41 eV (46% of the mean size) in rev-vdW-DF2, 0.50 (55%) in r²SCAN+rVV10, 0.35 (39%) in optB88-vdW and 0.16 (18%) in RPBE. On average rev-vdW-DF2 put the 7 from the gas 0.56 eV (77%) too low, the 5 splittings on the surface 0.29 eV (31%) too low and the 3 recombinations 0.28 eV (22%) too high. In rev-vdW-DF2, 29 differences between them of over 0.2 eV (0.87 on average) were 58% off, and 86% had the right sign. So rev-vdW-DF2 missed our pass mark (0.2 eV and 25%, with differences under 50% off and 85% right in sign). RPBE met it. Trends between faces are barely tested. No measured case had a halogen, a precursor or a large ligand, or was on Mo or a silicide.", "In all 26 whole reactions that were checked against tabulated enthalpies (of metal halides, carbonyls and RuO₄), all four methods put the way from the gaseous precursor to the film too far uphill, by a mean 1.6 to 1.9 eV a molecule (47% to 57% of the mean size). Their spread doesn't show this error, and how it's shared among the steps is unknown.", "A random 162 steps were searched again on PET-MAD alone, about three times as hard and from another seed. In rev-vdW-DF2 its top was over 0.1 eV lower (about 14% of a typical barrier) in 24, and that much higher in 11. Only 10 of the lower ones were converged saddles that lead to the products, and those were at most 0.5 eV lower.", "As a test of the program alone, VASP made r²SCAN+rVV10 single points on the same structures for 1099 steps of smaller fragments without spin. Its barriers differed from our DFT code's by a mean 0.004 eV (0.6% of their mean size), and by at most 0.03."], "outcome": "The top is a saddle that was converged on DFT's forces, with a negative curvature along its mode. DFT relaxations from its two sides gave the structures before and after it. Those could stop at 0.05 eV/Å, so either may be a shelf and no true minimum.", "top_above_the_reactants_eV": {"rev-vdW-DF2": 0.26, "r²SCAN+rVV10": 0.29, "optB88-vdW": 0.23, "RPBE": 0.2, "range": "0.09 eV, 37% of their mean size (0.06 eV without RPBE)"}, "reaction_energy_eV": {"rev-vdW-DF2": 0.12, "r²SCAN+rVV10": 0.13, "optB88-vdW": 0.12, "RPBE": -0.01, "range": "0.14 eV, of values near zero (0.01 eV without RPBE)", "signs": "too near zero to tell"}, "rates": {"about": "By transition-state theory, at kT/h over the highest in free energy of the top and the two sides, with no tunnelling, diffusion or count of equivalent paths. Where two fragments meet, a constant is per site, and is to be multiplied by both coverages. The adsorbate's atoms vibrate harmonically on a rigid slab, with imaginary modes and those under 50 cm⁻¹ raised to that, which understates the entropy of what is loosely bound.", "°C": [200, 300, 400], "forward": {"rev-vdW-DF2_zero_point_change_to_the_top_eV": 0.0, "rev-vdW-DF2_prefactor_over_the_top_at_300_°C_per_s": "1.6e+12", "log10_rate_constant_per_s": {"rev-vdW-DF2": [9.5, 9.9, 10.3], "r²SCAN+rVV10": [9.2, 9.7, 10.1], "optB88-vdW": [9.8, 10.2, 10.5], "RPBE": [10.1, 10.4, 10.7], "range": [0.9, 0.7, 0.6], "range_without_RPBE": [0.6, 0.5, 0.4]}}, "backward": {"rev-vdW-DF2_zero_point_change_to_the_top_eV": 0.0, "rev-vdW-DF2_prefactor_over_the_top_at_300_°C_per_s": "1.5e+12", "log10_rate_constant_per_s": {"rev-vdW-DF2": [10.7, 11.0, 11.2], "r²SCAN+rVV10": [10.5, 10.8, 11.0], "optB88-vdW": [11.0, 11.2, 11.4], "RPBE": [9.9, 10.3, 10.6], "range": [1.1, 0.9, 0.8], "range_without_RPBE": [0.5, 0.4, 0.4]}}}, "in_rev-vdW-DF2": {"apart": {"MoI3*": "Mo to 3 Mo and 2 Si; I to 1 Mo and 1 Si; I to 1 Mo (×2)", "MoI2*": "Mo to 5 Mo and 2 Si; I to 1 Mo (×2)", "I*": "I to 1 Mo and 1 Si"}, "along_the_path": {"before": {"eV_against_the_top_on_the_structures_mesh": -0.23, "parting_Mo1–I2_Å": 3.05, "bonded": "Mo to 3 Mo and 2 Si; I to 1 Mo and 1 Si; I to 1 Mo (×2)"}, "top": {"eV_against_the_top_on_the_structures_mesh": 0.0, "parting_Mo1–I2_Å": 4.18, "bonded": "Mo to 4 Mo and 2 Si; I to 1 Mo (×3)"}, "after": {"eV_against_the_top_on_the_structures_mesh": -0.11, "parting_Mo1–I2_Å": 5.02, "bonded": "Mo to 5 Mo and 2 Si; I to 1 Mo and 1 Si; I to 1 Mo (×2)"}}, "at_the_top": {"bonds_to_the_slab_Å": {"Mo1–Si(s)": [2.46, 2.46], "Mo1–Mo(s)": [2.53, 2.95, 3.07, 3.36], "I2–Mo(s)": [2.86], "I3–Mo(s)": [2.94], "I4–Mo(s)": [2.9]}, "own_bonds_Å": {"Mo1–I3": 2.73, "Mo1–I4": 2.73}, "bader_charge_e": -0.66, "bader_charges_e": {"Mo1": 0.42, "I2": -0.39, "I3": -0.35, "I4": -0.34}, "work_function_eV": {"clean": 4.7, "with_it": 5.03}, "d_band_centre_of_the_bonded_atoms_when_clean_eV": -0.33, "largest_move_of_a_slab_atom_Å": 0.21, "wavenumbers_cm-1": "21i 27 36 42 44 77 91 108 115 160 200 211", "structure_Å": "Mo1 0.00 0.00 0.90; I2 -3.92 0.38 2.31; I3 0.10 -2.26 2.44; I4 0.11 2.25 2.45; Mo(s) 0.03 -0.07 -1.63; Mo(s) -1.94 1.36 -1.48; Mo(s) 0.41 2.60 -0.41; Mo(s) -0.34 -2.74 -0.42; Si(s) 2.19 0.70 0.04; Si(s) -2.12 -0.87 0.03; Mo(s) -4.41 0.08 -0.49"}}, "run_times": ["a search for a fragment's poses with the learned potential PET-MAD (76 atoms): 407 s on 16 vCPUs (AMD EPYC).", "a search for a step's saddles with the learned potential PET-MAD (76 atoms): 705 s on 16 vCPUs (AMD EPYC).", "rev-vdW-DF2 search for a saddle and its ends in our DFT code, with the learned potential PET-MAD choosing the steps, 2 runs (76 atoms): 473 to 551 s each on 16 vCPUs (AMD EPYC).", "rev-vdW-DF2 relaxation of a slab in our DFT code (72 atoms): 31 s on 16 vCPUs (AMD EPYC).", "rev-vdW-DF2 single point on a slab in our DFT code, with a search for lower electronic states, 3 runs (72 to 76 atoms): 19 to 403 s each on 16 vCPUs (AMD EPYC).", "r²SCAN+rVV10 single point on a slab in our DFT code, with a search for lower electronic states, 2 runs (72 to 76 atoms): 95 to 199 s each on 16 vCPUs (AMD EPYC).", "optB88-vdW single point on a slab in our DFT code, with a search for lower electronic states, 2 runs (72 to 76 atoms): 30 to 76 s each on 16 vCPUs (AMD EPYC).", "RPBE single point on a slab in our DFT code, with a search for lower electronic states, 2 runs (72 to 76 atoms): 39 to 57 s each on 16 vCPUs (AMD EPYC).", "searches for saddles and their ends with a learned potential, and not DFT (76 atoms): 7 s on one shared H100.", "rev-vdW-DF2 force constants of an adsorbate by finite differences in our DFT code (76 atoms): 420 s on 16 vCPUs (AMD EPYC)."]}